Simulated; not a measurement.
{"formula": "Cs2Ga3(As3O10)(AsO4)2", "space_group": "C2/c", "property": "orbital make-up of the electronic states", "method": {"name": "r²SCAN, with Löwdin's projections of the states", "program": "our DFT code", "known_error": "In our tests on 61 crystals, our DFT code and VASP agreed within 0.05 eV on a centre and 1 point on a share nine times in ten, but another choice of orbitals often changes a share by 10 to 60% of itself, and typically moves a centre by 0.1 eV, or by 0.3 for an early metal's d and 0.7 for a metal's p."}, "notes": ["Our DFT code projects the states on free atoms' orbitals, made orthogonal by Löwdin's method, and our own script averages over energy, so counts and shares are approximate.", "A shell's centre is the mean energy of the middle 80% of its filled states, over all its element's atoms, and its marks are the means around their 10% and 90% points. Its count includes its share of the bonds, so a formally empty shell has one too.", "What a shell has below the lowest energy that is counted, as in the 2s bands of N, O and F, is left out, so its count can be short.", "Energies are from the valence-band top, and states are counted down to −12 eV, or −17 for Cs 5p, Ga 4s and As 4s. A shell may have gaps between its marks, so its centre is a mean and needn't be a level. Weight in a distant band can pull a mark far out, and the centre too.", "The shares of the highest filled and the lowest empty state are means over any states that are degenerate with them. Those within 0.3 eV can differ, since a flatter band nearby can outweigh that state.", "The rest of the states lies in shells that aren't named, such as most elements' outer s, or in no orbital, as between the atoms. At the lowest empty state it is so large that the named shells are a poor description. Most metals' empty p shells aren't projected on, so their neighbours' counts and shares take in part of that weight.", "The empty d shell of Cs isn't projected on, so the other atoms' shares take in part of that weight.", "These states are calculated without spin–orbit coupling, which would split Cs 5p.", "The remaining notes are on the crystal's structure and ground state.", "The gap in r²SCAN is typically 20 to 30% too narrow, by our tests."], "values": {"filled_shells": {"Cs 5p": {"electrons_per_atom": 6.0, "centre_eV": -5.59, "lower_mark_eV": -5.8, "upper_mark_eV": -4.5}, "Ga 4s": {"electrons_per_atom": 0.5, "centre_eV": -6.55, "lower_mark_eV": -9.1, "upper_mark_eV": -3.0}, "Ga 4p": {"electrons_per_atom": 0.8, "centre_eV": -4.27, "lower_mark_eV": -7.4, "upper_mark_eV": -1.8}, "As 4s": {"electrons_per_atom": 0.5, "centre_eV": -8.65, "lower_mark_eV": -10.8, "upper_mark_eV": -6.0}, "As 4p": {"electrons_per_atom": 1.2, "centre_eV": -4.71, "lower_mark_eV": -7.0, "upper_mark_eV": -2.2}, "O 2p": {"electrons_per_atom": 5.0, "centre_eV": -2.31, "lower_mark_eV": -6.2, "upper_mark_eV": -0.5}}, "shares_within_0.3_eV_of_the_valence_band_top_percent": {"O 2p": 98, "the rest": 2}, "shares_within_0.3_eV_of_the_conduction_band_bottom_percent": {"As 4s": 26, "O 2p": 24, "Ga 4s": 12, "Ga 4p": 1, "As 4p": 1, "the rest": 37}, "shares_of_the_highest_filled_state_percent": {"O 2p": 98, "the rest": 1}, "shares_of_the_lowest_empty_state_percent": {"As 4s": 24, "O 2p": 21, "Ga 4s": 12, "Ga 4p": 1, "As 4p": 1, "the rest": 42}}, "structure": {"cell": {"a": 27.188, "b": 5.093, "c": 12.516, "beta": 94.19}, "sites": [["Cs", "8f", 0.1284, 0.0499, 0.3455], ["Ga", "4a", 0, 0, 0], ["Ga", "8f", 0.1987, 0.4323, 0.6143], ["As", "4e", 0, 0.7515, 0.25], ["As", "8f", 0.0693, 0.4978, 0.0847], ["As", "8f", 0.2291, 0.431, 0.8731], ["O", "8f", 0.0218, 0.0788, 0.8552], ["O", "8f", 0.0396, 0.3146, 0.4915], ["O", "8f", 0.0469, 0.4535, 0.715], ["O", "8f", 0.0613, 0.1774, 0.0627], ["O", "8f", 0.1271, 0.408, 0.6095], ["O", "8f", 0.1892, 0.4818, 0.4643], ["O", "8f", 0.1937, 0.4904, 0.2613], ["O", "8f", 0.2148, 0.0739, 0.6186], ["O", "8f", 0.2382, 0.1044, 0.8826]], "relaxed_in": "r²SCAN", "starting_structure": "a calculated one from the Materials Project"}, "ground_state": {"method": "r²SCAN", "program": "our DFT code", "energy_above_hull_meV_per_atom": 0, "magnetic_order": "none"}, "notes_on_the_results": {"notes": ["The highest energy at which Cs 5p holds most of the states is −5.46 eV, with no empty range between that and the next filled states."]}, "run_times": {"this_property": ["Our DFT code, r²SCAN single point with density of states (56 atoms, 75 k-points, 605-point k-mesh for the density of states): 11 min on 16 vCPUs (Intel Xeon)."]}}